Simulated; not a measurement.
{"formula": "CaGa2As2", "space_group": "P6_3/mmc", "property": "electronic permittivity and Born charges", "method": {"name": "HSE06 perturbation theory, with the ions held, on the structure from r²SCAN", "program": "dft", "known_error": "In our tests of HSE06 on 19 crystals without moments, the electronic permittivity was typically 2% from the measured one, and at worst 35% too low."}, "notes": ["The structure's stability wasn't tested in HSE06."], "caution": "Some of these results are doubtful; see the notes after them.", "structure": {"cell": {"a": 3.975, "c": 16.729}, "sites": [["Ca", "2a", 0, 0, 0], ["Ga", "4f", "1/3", "2/3", 0.1769], ["As", "4f", "1/3", "2/3", 0.6153]], "relaxed_in": "r²SCAN", "starting_structure": "a guess, made by putting other elements into another crystal's structure, and relaxing or resizing it with learned potentials"}, "values": {"electronic_permittivity": null, "refractive_index": null, "principal_refractive_indices": null, "birefringence": null, "reflectance_below_the_gap": null, "electronic_polarisability_Å3_per_formula_unit": null, "electronic_permittivity_tensor": null, "born_charges_e": null}, "ground_state": {"method": "r²SCAN", "program": "dft", "energy_above_hull_meV_per_atom": 0, "magnetic_order": "none"}, "notes_on_the_results": {"notes": ["The numbers that follow are only as calculated, and are too unsure to count as results. The response to a field didn't converge with the k-points of our usual mesh, and no finer one was run. The DFT code puts the error of ε∞ at 2.6.", "Electronic permittivity ε∞, with the ions held: 11.12 in the plane of a and b and 11.33 along c, with a mean of 11.19. Well below the gap and above the vibrations, the mean gives a refractive index of 3.345, and the birefringence is 0.031, with the higher index for a field along c.", "Born charges in e, as means over directions: Ca +2.70 (principal values +2.18, +2.18 and +3.76), Ga +1.78 (principal values +1.07, +2.13 and +2.13), As −3.13.", "Where the gap without exact exchange is narrow or closed, as it is here, HSE06's electronic permittivity can be far off.", "The remaining notes are on the crystal's structure and ground state.", "In r²SCAN, a gap as narrow as this crystal's is often half the real one, or less."]}, "run_times": {"this_property": ["HSE06 single point (10 atoms, 72 k-points): 30 s on 16 vCPUs (Intel Xeon).", "HSE06 DFPT permittivity and Born charges with their ground state (10 atoms, 72 k-points, 784-point k-mesh for the field's response in a reduced basis, 9-point k-mesh for the exact exchange in that response): 12 min on 32 vCPUs (Intel Xeon).", "Together these used 6.8 vCPU-hours."]}}